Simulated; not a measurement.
{"formula": "AuTl2", "space_group": "I4/mcm", "property": "Bader charges", "method": {"name": "r²SCAN, with Bader's analysis of the density", "program": "our DFT code", "known_error": "In our tests on over 100 crystals, our DFT code's and VASP's mean charges of an element differed by 0.01 e in the median, and by about 0.3 e at most, in perchlorates, where our DFT code's match a calculation with all the electrons."}, "notes": ["A Bader charge is not an oxidation state: in a salt it's usually smaller, and in an alloy it also counts how the atoms share the space.", "Our own script averages the atoms' charges, and gives any maximum of the density on a bond between two like atoms of a non-metal or metalloid to those atoms.", "Electrons between the atoms, as in an electride, count as an atom's unless the density has a maximum there.", "The values leave out spin–orbit coupling."], "structure": {"cell": {"a": 7.345, "c": 5.691}, "sites": [["Au", "4a", 0, 0, 0.25], ["Tl", "8h", 0.1549, 0.6549, 0]], "relaxed_in": "r²SCAN", "starting_structure": "a calculated one from the Materials Project"}, "values": {"mean_charges_e": {"Au": -0.45, "Tl": 0.22}, "mean_basin_volumes_Å3": {"Au": 23.3, "Tl": 26.7}}, "ground_state": {"method": "r²SCAN", "program": "our DFT code", "energy_above_hull_meV_per_atom": 21, "magnetic_order": "none"}, "notes_on_the_results": {"notes": ["The remaining notes are on the crystal's structure and ground state.", "The crystal lies 21 meV per atom above another structure of this formula, one built by analogy with a form of AuIn₂, in space group Fm-3m."]}, "run_times": {"this_property": ["Our DFT code, r²SCAN single point with Bader charges (6 atoms, 9×9×9 k-mesh): 16 s on 4 vCPUs (AMD EPYC)."]}}